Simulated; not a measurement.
{"formula": "Sr2SiO4", "space_group": "P2_1/c", "property": "point defect", "of": {"defect": "interstitial Sr"}, "method": {"name": "r²SCAN supercell at one k-point, searched from several starting structures in PBEsol, corrected for its size, and set against HSE06's band edges, with the energies of the states that are stable or nearly so from a larger supercell of 252 atoms", "program": "VASP 6.6.1, with our DFT code for the band edges and the permittivity, and pydefect 0.10.1 for the correction", "known_error": "This sort of defect wasn't checked systematically, but donors' levels deeper than 0.1 eV were 0.4 eV from measured ones on average, and anion vacancies' 0.6 eV; formation energies were 0.5 eV off for Schottky and Frenkel pairs, nearly all in halides, and a like calculation of neutral oxygen vacancies was 0.8 eV off; those tests had no larger supercell."}, "notes": ["Charges from +2 to 0 were calculated, in a supercell of 112 atoms whose images lie 12.1 Å apart. There, at one mean-value k-point, away from Γ, VASP relaxed 39 defect structures with PBEsol, and then, with r²SCAN, the best at each charge that the defect held. A relaxation stops, often at its first step in the second functional, once it is predicted to gain under 4 meV more in the first or 8 meV in the second, and that gain is counted. One that runs out of steps may have up to 50 meV left. The size correction (after Kumagai and Oba) uses a static permittivity of 9.8 to 14.8 by axis.", "Only its likeliest places were calculated, so a lower one may have been missed. Only the nearest neighbours are listed, so longer bonds may be left out. HSE06 often makes so wide a gap too narrow, by a few tenths of an eV or, in the widest, by over 2 eV, so levels may lie further from one edge or both than is given, and one just inside the true gap may be missed. The edges' error also passes into the formation energies of charged states, and of those with a shallow or localised carrier.", "The remaining notes are on the crystal's structure and ground state.", "The gap in r²SCAN is typically 20 to 30% too narrow, by our tests."], "caution": "Some of these results are doubtful; see the notes after them.", "values": {"host_band_gap_eV": 6.34, "stable_charges": [2, 1, 0], "further_charges_may_be_stable": true, "transition_levels": [{"charges": "+2/+1", "above_valence_band_eV": 5.23, "below_conduction_band_eV": 1.11}, {"charges": "+1/0", "above_valence_band_eV": 5.75, "below_conduction_band_eV": 0.59}], "formation_energy_with_fermi_level_at_valence_band_top_eV": {"+2": -3.72, "+1": 1.51, "0": 7.26}, "formation_energy_with_fermi_level_in_mid_gap_eV": 2.62, "growth_for_these_energies": {"favours_the_defect": "most", "chemical_potentials_from_elements_at_0_K_eV": {"Sr": -0.61}, "in_equilibrium_with": ["solid SrO from the Materials Project", "solid SrSi from the Materials Project"]}, "opposite_growth": {"chemical_potentials_from_elements_at_0_K_eV": {"Sr": -5.62}, "in_equilibrium_with": ["O₂ gas at 1000 K and 1 bar", "solid SrSiO₃ from the Materials Project"], "adds_to_formation_energy_eV": 5.01}, "unpaired_electrons": {"+2": 0, "+1": 1, "0": 0}, "capture_of_a_carrier": {"charge_before": 1, "captures": "hole", "zero_phonon_line_eV": 5.23, "relaxation_energy_eV": 1.35, "mean_phonon_energy_meV": 38, "huang_rhys_factor": null, "classical_barrier_to_nonradiative_capture_eV": 2.78, "emission_peak_if_radiative_eV": 3.88, "emission_width_at_300_K_eV": 0.68}}, "structure": {"cell": {"a": 5.672, "b": 7.089, "c": 11.007, "beta": 117.84}, "sites": [["Sr", "4e", 0.0296, 0.0004, 0.3026], ["Sr", "4e", 0.3135, 0.1579, 0.0767], ["Si", "4e", 0.3394, 0.7212, 0.0812], ["O", "4e", 0.155, 0.6773, 0.6411], ["O", "4e", 0.2428, 0.6817, 0.4291], ["O", "4e", 0.2908, 0.0042, 0.5699], ["O", "4e", 0.3459, 0.2307, 0.8222]], "relaxed_in": "r²SCAN", "starting_structure": "a calculated one from the Materials Project"}, "ground_state": {"method": "r²SCAN", "program": "our DFT code", "energy_above_hull_meV_per_atom": 0, "magnetic_order": "none"}, "notes_on_the_results": {"notes": ["Aligned by the mean electrostatic potential, HSE06's valence-band top lies 0.79 eV below r²SCAN's, and its conduction-band bottom 0.13 eV above r²SCAN's, whose gap is 5.41 eV with the supercell's settings. Unless it is said below, a deep level stays put while those edges move, so its depth changes by that edge's shift.", "With r²SCAN, VASP also relaxed the states that are stable or nearly so in a larger supercell, of 252 atoms whose images lie 15.3 Å apart, and corrected them likewise. That changed their energies by −0.07 eV at +2, −0.12 eV at +1 and −0.11 eV at 0. The results include those changes, while the structures, the relaxation that follows a capture and any other state's energy are the first cell's. Counting from the valence-band top, the first cell alone gave (+2/+1) at 5.28 eV; (+1/0) at 5.73 eV.", "At a charge of +2, it has 6 O at 2.26 to 2.56 Å, and 2 Sr atoms have moved 0.6 to 0.7 Å away from it. At a charge of +1, with one unpaired electron and 66% of the atoms' spin on two Sr, it has 6 O at 2.30 to 2.76 Å, and one Sr atom has moved 1.2 Å away from it. At a charge of 0, it has 5 O at 2.31 to 2.71 Å, and one Sr atom has moved 1.4 Å away from it.", "From its element at 0 K, whatever else that would form, it costs 0.61 eV less.", "At a charge of +1 the defect can capture a hole from the valence-band top, which frees 5.23 eV. The atoms then move, by 10.4 amu^½ Å in mass-weighted distance, and give 1.35 eV to phonons, so the emission peaks at 3.88 eV. Of that relaxation, 0.40 eV is the correction for the cell's size, mostly for the ions' polarisation beyond it. The motion and its forces are only those within the cell. By the forces that set off that motion, the phonons' mean energy is 38 meV, and so the Huang–Rhys factor is 35. That makes the band 0.54 eV wide at half its height in the cold, and 0.68 eV at 300 K. The two states' parabolas cross 2.8 eV up, which is the classical barrier to capture without light. Any error in HSE06's gap passes into these energies. Stiff modes rule the phonons' mean energy, and far softer ones the atoms' motion, so that Huang–Rhys factor can't be trusted. The hole is taken from its band's edge, though by this method it first traps itself in this crystal, by 1.06 eV, which would lower the zero-phonon line by as much. In our tests in GaN, this method's emission peaks were 0.15 to 0.9 eV too low.", "No run was made at a negative charge, since the search stops where PBEsol shows no level of the defect's own for more electrons, so such a state isn't ruled out.", "O₂ is taken as no richer than at 1000 K and 1 bar, and all else is at 0 K. With the Fermi level less than 1.86 eV above the valence-band top its energy is below zero, so it would form until it had pushed the Fermi level back."]}, "run_times": {"this_property": ["Our DFT code, r²SCAN single point (28 atoms, 24 k-points): 17 s on 4 vCPUs (AMD EPYC).", "Our DFT code, HSE06 single point with band energies (28 atoms, 18 k-points, bands at 6 k-points): 2.5 min on 16 vCPUs (AMD EPYC).", "Our DFT code, r²SCAN single point with band energies (28 atoms, 48 k-points, bands at 4 k-points): 12 s on 16 vCPUs (AMD EPYC).", "Our DFT code, r²SCAN DFPT Γ-point phonons, permittivity and Born charges with their ground state (28 atoms, 24 k-points, further k-points of its own for the field's response): 69 s on 16 vCPUs (AMD EPYC).", "pydefect, finite-size charge corrections, 28 runs: 2 to 3 s each on 4 vCPUs, summing to 61 s.", "Its runs, timed or not, include those on the perfect crystal, and any on an element, but not those behind its hull of competing phases."]}}